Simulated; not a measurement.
{"fragment": "(CH3)3CNH2", "formula": "C4H11N", "covered_by": "PhEt*, 2 in the cell, or 1.3 a nm²", "abbreviations": {"PhEt": "ethylbenzene, C8H10"}, "face": "Ru(0001)", "about": "Part of a network of reactions for the thermal atomic layer deposition of Ru on itself. The slab was cut from the crystal at rev-vdW-DF2's lattice (a = 2.711, c = 4.276 Å), and is 6.4 Å thick, with its lowest 50% of atoms held. In rev-vdW-DF2's tests of this slab with Cl, CO and an adatom, a finer k-mesh than the energies' moved an energy of adsorption by up to 0.01 eV (0.5%), a wider cell (where the site was the same) by 0.01 eV (0.6%), and more held layers by 0.07 eV (3.3%), where the percentages are of those energies' mean size.", "method": "Plane-wave PAW DFT in our DFT code. rev-vdW-DF2 made the structures and vibrations, from starts that learned potentials proposed, and r²SCAN+rVV10, optB88-vdW and RPBE are single points on those structures. optB88-vdW is close kin to rev-vdW-DF2, so their agreement shows little. RPBE has no dispersion, so it binds large fragments too weakly, to the slab and to each other. A star marks what is adsorbed. Energies are electronic, with no zero-point energy unless they say so. PET-MAD ran with D3 dispersion. The slab is Ru100, with its lowest 50 atoms held, in a cell of 1.59 nm² by 25 Å, with a dipole correction. Its k-mesh is 2×2 shifted for structures and 3×3 shifted for energies, which are extrapolated from a Gaussian smearing of 0.2 eV. Each energy had a search for lower electronic states. rev-vdW-DF2's also tested for a magnet, and the other methods have spin only where it found one. In a bond or a structure the slab's atoms are marked (s) and the layer's (l), and z is from the slab's highest atom under the layer alone. Atoms count as bonded within 1.22 times the sum of their covalent radii plus 0.1 Å, and hollows of different stacking aren't told apart. Wavenumbers are with the slab held still, so by the reduced mass the stretch of a bond to one of its atoms is too low, by up to about half where that atom is much the lighter. The layer is held still too, so the stretch of a heavy atom's bond to one of its light atoms can be several times too low. The layer's copies are spectators, and whatever the equation names is added to them. Every structure has that same count, which stay whole on the slab but are arranged anew, and its energy is taken against the layer alone, as its own search arranged it, which needn't be the lowest way. What is added can squeeze the spectators into the rest of a small cell, which can cost more than on a wide face at this coverage. Only a metal atom that is added, bare or in a complex, may bond to spectators, and not if one of its ligands is their like. Any other bond to one counts as another species, and so as another step. Whether such a layer would form, or last at a process's temperature, isn't tested here.", "the_layer_alone_in_rev-vdW-DF2": {"copies_by_their_bonds": {"C to 1 Ru (×5)": 2}}, "known_errors": ["Against 9 binding energies of H, O and small molecules on Ru, Rh and Ir, derived from measurements, the mean absolute error was 0.33 eV (29% of the mean size) in rev-vdW-DF2, 0.49 (43%) in r²SCAN+rVV10, 0.33 (29%) in optB88-vdW and 0.29 (25%) in RPBE. In rev-vdW-DF2, all of them were too strong. RPBE's error is mostly that of NH₃ and two alkanes, which it binds too weakly or not at all. In rev-vdW-DF2, 7 differences between them of over 0.2 eV (0.61 on average) were 25% off, and 100% had the right sign. So rev-vdW-DF2 missed our pass mark (0.2 eV and 25%, with differences under 50% off and 85% right in sign). Trends between faces are barely tested. No measured case had a halogen, a precursor or a large ligand, or was on Mo or a compound.", "That check is of clean faces. Among spectators only two values were checked, water's binding among O on Ru and CO's barrier to burning among O on Rh (with 0.44 of a layer, against the measured 0.5), and the mean absolute error was 0.18 eV (20% of the mean size) in rev-vdW-DF2, 0.33 (37%) in r²SCAN+rVV10, 0.18 (21%) in optB88-vdW and 0.27 (30%) in RPBE. These are too few for a pass.", "A lower arrangement may exist. A fragment that is no step's reactant has seldom had such a start.", "Of 161 random states and tops on covered faces, a search twice as long from another seed found one lower by over 0.1 eV for 29 (18%), by 1.12 eV at most, and only a higher one for 25. It found one for 1 of the 2 that had none.", "In 14 random cases with no spin in the narrower cells, VASP's r²SCAN+rVV10 gave the saddles' heights over their two ends within 0.008 eV of this program's on average (1.0% of their mean size), and 0.04 eV at worst."], "search": "The learned potential PET-MAD relaxed 73 starts, and then 32 changes to the lowest. Another learned potential relaxed the lowest again. DFT relaxed 4 of the proposed structures.", "reaction": "(CH3)3CNH2(g) → (CH3)3CNH2*", "its_energy_eV": {"covered": {"rev-vdW-DF2": -1.19, "r²SCAN+rVV10": -1.37, "optB88-vdW": -1.29, "RPBE": -0.05, "range": "1.32 eV, 135% of their mean size (0.18 eV without RPBE)", "signs": "agree"}, "clean": {"rev-vdW-DF2": -1.44, "r²SCAN+rVV10": -1.65, "optB88-vdW": -1.48, "RPBE": -0.3}}, "rise_from_the_clean_face_eV": {"rev-vdW-DF2": 0.24, "r²SCAN+rVV10": 0.28, "optB88-vdW": 0.2, "RPBE": 0.25, "range": "0.08 eV, 33% of their mean size (0.08 eV without RPBE)", "signs": "agree"}, "in_rev-vdW-DF2": {"bonded": "N to 1 Ru", "bonded_on_the_clean_face": "N to 1 Ru", "bonds_to_the_slab_Å": {"N14–Ru(s)": [2.25]}, "own_bonds_Å": {"C1–C5": 1.52, "C5–C6": 1.54, "C5–C10": 1.52, "C5–N14": 1.5}, "bader_charge_e": 0.06, "bader_charges_e": {"C1": 0.01, "C5": 0.32, "C6": 0.02, "C10": 0.01, "N14": -0.96}, "work_function_eV": {"the_layer_alone": 3.92, "with_it": 3.47}, "wavenumbers_cm-1": "45 49 55 98 125 180 226 271 286 320 355 393 428 514 563 732 861 905 917 925 981 993 1064 1097 1172 1230 1295 1342 1345 1372 1399 1409 1414 1431 1446 1451 1546 2863 2874 2928 2954 2961 2993 2996 2999 3009 3252 3322", "to_the_nearest_spectators_Å": ["H11–H(l) 2.91", "H4–H(l) 3.12"], "structure_Å": "C1 0.00 0.00 3.31; H2 0.49 0.40 2.40; H3 0.57 0.36 4.18; H4 0.07 -1.10 3.27; C5 -1.45 0.47 3.40; C6 -2.10 -0.06 4.69; H7 -2.06 -1.17 4.72; H8 -1.57 0.32 5.57; H9 -3.15 0.25 4.76; C10 -1.53 1.99 3.36; H11 -2.58 2.34 3.35; H12 -1.03 2.42 4.24; H13 -1.04 2.39 2.45; N14 -2.22 -0.10 2.24; H15 -2.18 -1.13 2.30; H16 -3.21 0.14 2.36; Ru(s) -2.05 0.14 0.01; H(l) -5.36 2.16 2.53; H(l) 2.67 -2.57 2.36"}, "notes": ["Some of the clean face's values are from a cell of another width."], "run_times": ["a search for a fragment's layers with the learned potential PET-MAD (208 atoms): 3,954 s on 16 vCPUs (AMD EPYC).", "anneals by molecular dynamics, and relaxations with a learned potential, and not DFT (136 atoms): 114 s on one shared H100.", "relaxations with a learned potential, and not DFT, 2 runs (136 to 152 atoms): 2 to 5 s each on one shared H100.", "rev-vdW-DF2 relaxation of a slab in our DFT code, 8 runs (136 to 152 atoms): 252 to 885 s each on 16 vCPUs (AMD EPYC, Intel Xeon).", "rev-vdW-DF2 single point on a slab in our DFT code, with a search for lower electronic states, 3 runs (136 to 152 atoms): 80 to 1,247 s each on 16 vCPUs (AMD EPYC).", "a search for a fragment's poses with the learned potential PET-MAD (116 atoms): 797 s on 16 vCPUs (AMD EPYC).", "a search for a fragment's poses among spectators with the learned potential PET-MAD (152 atoms): 809 s on 16 vCPUs (AMD EPYC).", "r²SCAN+rVV10 single point on a slab in our DFT code, with a search for lower electronic states, 2 runs (136 to 152 atoms): 437 to 711 s each on 16 vCPUs (AMD EPYC, Intel Xeon).", "optB88-vdW single point on a slab in our DFT code, with a search for lower electronic states, 2 runs (136 to 152 atoms): 120 to 240 s each on 16 vCPUs (AMD EPYC, Intel Xeon).", "RPBE single point on a slab in our DFT code, with a search for lower electronic states, 2 runs (136 to 152 atoms): 105 to 109 s each on 16 vCPUs (AMD EPYC).", "rev-vdW-DF2 force constants of an adsorbate by finite differences in our DFT code, 3 runs (152 atoms): 2,088 to 2,197 s each on 16 vCPUs (AMD EPYC, Intel Xeon)."]}